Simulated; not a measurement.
{"formula": "AgIn3P2Se2", "space_group": "P-4m2", "property": "point defect", "of": {"defect": "interstitial H"}, "method": {"name": "r²SCAN+rVV10 supercell at one k-point, searched from several starting structures in PBEsol, corrected for its size, and set against HSE06's band edges", "program": "VASP 6.6.1, with our DFT code for the band edges and the permittivity, and pydefect 0.10.1 for the correction", "known_error": "Hydrogen's levels were 0.07 eV from measured ones on average in eight semiconductors; formation energies were 0.5 eV off for Schottky and Frenkel pairs, nearly all in halides, and a like calculation of neutral oxygen vacancies was 0.8 eV off."}, "notes": ["Charges from +1 to −1 were calculated, in a supercell of 64 atoms whose images lie 11.8 Å apart. There, at one mean-value k-point, away from Γ, VASP relaxed twelve defect structures with PBEsol, and then, with r²SCAN+rVV10, the best at each charge that the defect held. A relaxation stops, often at its first step in the second functional, once it is predicted to gain under 4 meV more in the first or 8 meV in the second, and that gain is counted. One that runs out of steps may have up to 50 meV left. The size correction (after Kumagai and Oba) uses a static permittivity of 10.3 to 11.2 by axis, from our DFT code's perturbation theory with r²SCAN. That functional gives this crystal a direct gap of only 0.47 eV, so the permittivity is a rough one, from a coarse k-mesh that avoids the points of high symmetry.", "H₂ is taken as no richer than at 1000 K and 1 bar, and all else is at 0 K.", "Only its likeliest places were calculated, so a lower one may have been missed. Only the nearest neighbours are listed, so longer bonds may be left out.", "The remaining notes are on the crystal's structure and ground state.", "r²SCAN+rVV10 puts Cu's and Ag's filled d levels too high, so such a compound's gap is typically 0.6 to 1.1 eV too narrow, and can close."], "values": {"host_band_gap_eV": 0.94, "stable_charges": [1, 0], "transition_levels": [{"charges": "+1/0", "above_valence_band_eV": 0.93, "below_conduction_band_eV": 0.01, "kind": "shallow donor"}], "formation_energy_with_fermi_level_at_valence_band_top_eV": {"+1": 0.79, "0": 1.72, "-1": 2.86}, "formation_energy_with_fermi_level_in_mid_gap_eV": 1.25, "growth_for_these_energies": {"favours_the_defect": "most", "chemical_potentials_from_elements_at_0_K_eV": {"H": -0.71}, "in_equilibrium_with": ["H₂ gas at 1000 K and 1 bar"]}}, "structure": {"cell": {"a": 4.175, "c": 12.172}, "sites": [["Ag", "1a", 0, 0, 0], ["In", "1d", 0, 0, 0.5], ["In", "2f", 0.5, 0.5, 0.2597], ["P", "2g", 0, 0.5, 0.3795], ["Se", "2g", 0, 0.5, 0.8686]], "relaxed_in": "r²SCAN+rVV10", "starting_structure": "a calculated one, made by putting other elements into a structure from the Materials Project or the Crystallography Open Database and relaxing it with the learned potential PET-OMat"}, "ground_state": {"method": "r²SCAN+rVV10", "program": "our DFT code", "energy_above_hull_meV_per_atom": 12, "magnetic_order": "none"}, "notes_on_the_results": {"notes": ["Aligned by the mean electrostatic potential, HSE06's valence-band top lies 0.33 eV below r²SCAN+rVV10's, and its conduction-band bottom 0.18 eV above r²SCAN+rVV10's, whose gap is 0.42 eV with the supercell's settings. Unless it is said below, a deep level stays put while those edges move, so its depth changes by that edge's shift.", "The level (+1/0) is shallow: no deeper state of its electron was found by a search that began in PBEsol, and a hydrogen-like model with a calculated band mass of 0.091 free-electron masses binds it by roughly 0.01 eV. No negative state was found to be stable in the gap (though the crossing (+1/−1) lies only 0.10 eV inside the conduction band).", "At a charge of +1, it has 1 Se at 1.52 Å, and one Ag atom has moved 0.7 Å away from it.", "At a charge of −1 it or the atoms near it can rearrange, but the best such structure that was found misses being stable by 0.20 eV where it comes nearest: it has 2 In at 2.10 Å."]}, "run_times": {"this_property": ["Our DFT code, r²SCAN single point, 2 runs (8 atoms): 8 s (50 k-points) and 14 s (243 k-points) on 4 vCPUs (AMD EPYC).", "Our DFT code, r²SCAN single point with band energies, 2 runs (8 atoms, 128 k-points): 12 s (bands at 3 k-points) and 20 s (bands at 78 k-points) on 4 vCPUs (AMD EPYC).", "Our DFT code, HSE06 single point, 2 runs (8 atoms, 147 k-points): 49 to 68 s each on 16 vCPUs (AMD EPYC).", "Our DFT code, r²SCAN single point with band energies (8 atoms, 147 k-points, bands at 4 k-points): 12 s on 4 vCPUs (AMD EPYC).", "Our DFT code, r²SCAN DFPT permittivity and Born charges with their ground state (8 atoms, 36 k-points): 3.8 min on 4 vCPUs (AMD EPYC).", "Our DFT code, r²SCAN DFPT Γ-point phonons with their ground state (8 atoms, 36 k-points): 12 min on 4 vCPUs (AMD EPYC).", "pydefect, finite-size charge corrections, 12 runs: 2 to 3 s each on 4 vCPUs (AMD EPYC), summing to 29 s.", "Its runs, timed or not, include those on the perfect crystal, and any on an element, but not those behind its hull of competing phases."]}}